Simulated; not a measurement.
{"title": "Diffusion of Be through OsAl, by Os vacancies", "series": ["Be in intermetallic compounds, on a host atom's site", "Guests in OsAl, on the Os site"], "method": "Plane-wave PAW DFT in our DFT code, in a neutral periodic cell of the ideal crystal, of fixed size, at 0 K, with no zero-point energy or spin–orbit coupling. The learned potential PET-MAD-S 1.6 proposed starting structures, and gives none of the values. r²SCAN relaxed them with quicker settings: a 2×2×2 k-mesh, a smearing of 0.2 eV, coarser grids, larger cores for a host's late metals, and plane waves that fade out around 390 eV. r²SCAN's energies are single points at those structures, on a 5×5×5 mesh (interpolated from a coarser one) with that cutoff at 570 eV and a search for lower electronic and magnetic states, and are extrapolated from a smearing of 0.1 eV to none. PBEsol, RPBE and optB86b-vdW gave single points on the coarse mesh, with spin only where r²SCAN has moments and with those structures stretched to each one's own lattice, and take r²SCAN's correction for the mesh.", "search": "The potential found 12 forms and tried 61 paths between them. r²SCAN then made 9 relaxations, screened the saddles that could matter by single points, and made 7 climbing-image elastic bands, from bent starts. No saddle's vibrations were calculated. The search allows one vacancy, within 5.4 Å of the guest, and at most one host atom on a wrong site, so it leaves out clusters of vacancies. This is diffusion through the perfect lattice, while in a real film grain boundaries are often much faster.", "definitions": "The migration barrier is the highest saddle of the lowest path found on which the guest can travel without end, over the defect's lowest form. The pair has to travel as a whole, so the vacancy must also get round the guest, or leave it and come back. A binding energy is positive where the two attract. The activation energies are the highest saddle over the lone guest on its site, with and without the cost of making the vacancy, and hold at low temperature while few guests are paired. But where a vacancy costs less than the binding energy, most guests on these sites are paired in equilibrium, so the one with equilibrium vacancies counts from the pair, and equals the migration barrier. Clusters aren't allowed for. A guest that prefers another sort of site has to pay that difference too. A removed host atom goes to a reservoir at either of two limits. Each is where the host meets that pure element (hexagonal close-packed Os; face-centred cubic Al) or, if that comes first, where the other element's vacancies cost nothing. Each method has its own limits, which are named as in r²SCAN. These are outer bounds, which ignore antisites, the host's other compounds and any that the guest would form. A relaxation volume is by how much the defect would swell a free crystal, and directions are on the conventional cell's three axes.", "known_errors": "Against measurements, the main method's activation energies with equilibrium vacancies, taken at a pure element's chemical potential or midway between the two and not at these records' narrower limits, were 51% off on average (2.25 eV, and at worst 101% too high, for Mo in MoSi₂) for 10 cases in TiC, ZrC, NbC, NiAl, MoSi₂, TiSi₂, CoSi₂ and TiN, and 9 were too high. That misses our mark for the values. The other functionals erred alike. The cell's size and the search's limits explain a part. The rest, which wasn't tested, is probably that real samples are off stoichiometry, and diffuse by clusters of defects or along boundaries. So diffusion in a real film may be many decades faster. The barrier wasn't checked apart from the other terms. In tests, a final mesh 1.6 times as dense moved 9 barriers by 0.01 eV on average (0.4% of their size, and 0.03 eV at most), and 21 vacancies' formation energies by 0.03 eV on average (1.4% of their size, and 0.13 eV at most). Cells of twice the size moved 14 barriers by 0.09 eV on average (3.0% of their size, and 0.39 eV at most), and 12 vacancies' formation energies by 0.07 eV on average (2.3% of their size, and 0.29 eV at most). VASP in our DFT code's place moved 7 barriers by 0.01 eV on average (0.3% of their size, and 0.02 eV at most), and 4 vacancies' formation energies by 0.01 eV on average (0.3% of their size, and 0.02 eV at most). The search can miss a lower path or form. Of 53 routes that a test searched again, twice as hard and with other potentials, 4 ended with a saddle or a resting form over 0.1 eV lower, and 2 with one that much higher, by up to 23% of the barrier. Binding energies are less sure in proportion. The denser mesh moved 7 of them by 0.03 eV on average (9% of their size, and 0.06 eV at most), and the larger cells moved 10 by 0.04 eV (10%, and 0.14 eV at most).", "doubts": ["Some of these results are doubtful; see the notes after them."], "host": {"name": "OsAl", "structure": "CsCl type", "space_group": "Pm-3m (221)", "r²SCAN lattice constants, Å": [2.998, 2.998, 2.998], "r²SCAN bulk modulus, GPa": 253, "supercell": "108 sites, at least 12.72 Å from their images", "formation energy, eV per atom": {"r²SCAN": -0.44, "PBEsol": -0.35, "RPBE": -0.36, "optB86b-vdW": -0.37}, "r²SCAN mean Bader charges, e": {"Os": -2.29, "Al": 2.29}, "r²SCAN chemical potentials, in eV from the pure elements'": {"Os-rich": {"Os": 0.0, "Al": -0.89}, "Al-rich": {"Os": -0.89, "Al": 0.0}}}, "values": {"migration barrier, eV": {"r²SCAN": 2.93, "PBEsol": 2.93, "RPBE": 2.68, "optB86b-vdW": 2.75}, "vacancy's formation energy, eV": {"against pure Os": {"r²SCAN": 1.46, "PBEsol": 1.39, "RPBE": 1.25, "optB86b-vdW": 1.36}, "Os-rich": {"r²SCAN": 1.46, "PBEsol": 1.39, "RPBE": 1.25, "optB86b-vdW": 1.36}, "Al-rich": {"r²SCAN": 0.57, "PBEsol": 0.69, "RPBE": 0.53, "optB86b-vdW": 0.63}}, "activation energy with equilibrium vacancies, eV": {"Os-rich": {"r²SCAN": 4.08, "PBEsol": 4.02, "RPBE": 3.64, "optB86b-vdW": 3.83}, "Al-rich": {"r²SCAN": 3.19, "PBEsol": 3.32, "RPBE": 2.92, "optB86b-vdW": 3.09}}, "binding energy of the lowest pair, eV": {"r²SCAN": 0.31, "PBEsol": 0.3, "RPBE": 0.28, "optB86b-vdW": 0.29}, "activation energy at a fixed concentration of vacancies, eV": {"r²SCAN": 2.62, "PBEsol": 2.63, "RPBE": 2.39, "optB86b-vdW": 2.46}, "r²SCAN binding energy of a pair 5.19 Å apart, partly with the quicker settings, eV": 0.02, "the path's highest hop that moves the guest": {"in which": "the guest moves 3.0 Å", "its top over the lowest pair, eV": {"r²SCAN": 2.57, "PBEsol": 2.48, "RPBE": 2.34, "optB86b-vdW": 2.38}}, "directions": "That barrier is for travel in all three dimensions.", "agreement": "r²SCAN, PBEsol, RPBE and optB86b-vdW put the migration barrier from 2.68 to 2.93 eV, a spread of 9% of r²SCAN's value."}, "rates": {"about": "Each is log₁₀ of a rate in s⁻¹, as ν exp(−E/kT) with that functional's energy. ν is 2.7 THz, the frequency in a sine-shaped well of the limiting hop's r²SCAN height, length and mass. That leaves out the entropy and the number of equivalent hops, which can add two or more decades, and an error of 0.1 eV is 0.75 decades at 400 °C.", "one pair's passages over the highest saddle": {"100 °C": {"r²SCAN": -27.1, "PBEsol": -27.1, "RPBE": -23.7, "optB86b-vdW": -24.7}, "400 °C": {"r²SCAN": -9.5, "PBEsol": -9.5, "RPBE": -7.6, "optB86b-vdW": -8.1}, "800 °C": {"r²SCAN": -1.3, "PBEsol": -1.3, "RPBE": -0.1, "optB86b-vdW": -0.5}}}, "the lowest form, in r²SCAN": {"form": "The guest is on a site of Os, 0.24 Å from its centre. Empty site: Os (3.2 Å from the guest).", "guest's nearest atoms' distances, Å": {"Al": [2.52, 2.53, 2.53, 2.53, 2.79, 2.79, 2.79, 2.79], "Os": [2.72, 2.94, 2.94, 2.94, 2.94]}, "guest's Bader charge, e": 0.76, "guest's Bader volume, Å³": 7.0, "guest's moment, μB": 0.0, "relaxation volume, Å³": -2.4, "atoms around the guest (x y z from it, Å)": "Al -1.53 1.53 -1.29; Al -1.53 -1.54 -1.29; Al 1.54 1.53 -1.29; Al 1.54 -1.53 -1.29; Os 0.00 0.00 -2.72; Al -1.52 -1.52 1.77; Al -1.52 1.52 1.77; Al 1.53 1.52 1.77; Al 1.53 -1.52 1.77; Os -2.93 0.00 0.26; Os 0.00 2.93 0.26; Os 0.00 -2.93 0.26; Os 2.93 0.00 0.26"}, "the highest saddle, in r²SCAN": {"on a hop in which": "an atom of Os moves 2.96 Å", "that atom's nearest atoms' distances, Å": {"Be": [2.27], "Al": [2.41, 2.41, 2.51]}, "guest's nearest atoms' distances, Å": {"Os": [2.27, 2.28, 2.35, 2.39, 2.46, 2.56], "Al": [2.57, 2.63, 2.85, 2.92]}, "guest's Bader charge, e": 1.58, "guest's Bader volume, Å³": 1.9, "guest's moment, μB": 0.0, "relaxation volume, Å³": -0.4, "atoms around the guest (x y z from it, Å)": "Os -0.11 -1.72 -1.48; Os 1.44 1.14 1.35; Os -1.61 1.05 1.34; Os 1.34 1.09 -1.65; Os -1.51 1.07 -1.63; Os 1.25 -1.84 1.28; Al -1.45 -1.74 1.22; Al -0.10 2.62 -0.12; Al 2.81 -0.43 -0.22; Al -0.03 -0.28 2.91; Al -3.13 -0.33 -0.28; Al -0.09 -0.20 -3.36"}, "path": {"about": "Energies here are r²SCAN's with the quicker settings, over form A, which is the lowest with the final ones. These hops can be repeated without end, and each round advances the guest by 2.12 Å along [0 1 1] on average.", "forms": {"A": {"energy, eV": 0.0, "form": "The guest is on a site of Os, 0.24 Å from its centre. Empty site: Os (3.2 Å from the guest)."}, "B": {"energy, eV": 2.48, "form": "The guest is on a site of Os, 0.26 Å from its centre. Empty or shared site: Al (2.8 Å from the guest). An atom of Al (3.3 Å from the guest) stands on a site of Os."}, "C": {"energy, eV": 0.46, "form": "The guest is on a site of Al, 0.24 Å from its centre. Empty or shared site: Os (2.8 Å from the guest). An atom of Al (2.8 Å from the guest) stands on a site of Os."}, "D": {"energy, eV": 0.68, "form": "The guest is on a site of Al, 0.21 Å from its centre. Empty or shared site: Os (2.6 Å from the guest). An atom of Al (2.6 Å from the guest) stands on a site of Os."}}, "hops": [{"from": "A", "to": "B", "in which": "an atom of Al moves 2.53 Å", "top, eV": 2.56}, {"from": "B", "to": "C", "in which": "the guest moves 3.0 Å", "top, eV": 2.63}, {"from": "C", "to": "D", "in which": "an atom of Os moves 2.96 Å", "top, eV": 2.95}, {"from": "D", "to": "C", "in which": "an atom of Os moves 2.96 Å", "top, eV": 2.95}, {"from": "C", "to": "C", "in which": "an atom of Al moves 3.17 Å", "top, eV": 1.81}, {"from": "C", "to": "B", "in which": "the guest moves 3.0 Å", "top, eV": 2.63}, {"from": "B", "to": "A", "in which": "an atom of Al moves 2.53 Å", "top, eV": 2.56}]}, "notes_on_the_results": {"doubts": ["A host atom's hop limits the path, and atoms can take wrong sites well under its top. Cycles with two host atoms on wrong sites weren't tried, so the barrier is an upper bound."]}, "run_times": ["r²SCAN relaxation of the perfect supercell, in our DFT code (108 atoms): 31 s on 16 vCPUs (AMD EPYC).", "r²SCAN single points at the full cutoff, on the fine mesh with a search for lower electronic states, and on the coarse mesh, in our DFT code, 7 runs (107 to 108 atoms): 37 to 50 s each on one H100.", "single points in PBEsol, RPBE, optB86b-vdW, in our DFT code, 4 runs (107 to 108 atoms): 13 to 29 s each on one H100.", "relaxations of a reference crystal or molecule in each functional, in our DFT code, 8 runs (1 to 2 atoms): 6 to 21 s each on 8 vCPUs (AMD EPYC).", "a search for forms and paths with the learned potential PET-MAD-S 1.6, which only proposes structures (107 atoms): 1,194 s on 8 vCPUs (AMD EPYC).", "a stretch of the search for the lowest path, which is many r²SCAN relaxations and elastic bands, in our DFT code (107 atoms): 89 s on one H100.", "a search for single sites' forms with the learned potential PET-MAD-S 1.6, which only proposes structures, 2 runs (107 to 108 atoms): 54 to 306 s each on 4 vCPUs (Intel Xeon).", "r²SCAN relaxations of one site, in our DFT code, 2 runs (107 to 108 atoms): 28 to 48 s each on 8 vCPUs (AMD EPYC, AMD EPYC 9755)."]}